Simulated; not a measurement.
{"formula": "C6H7ClN2O2", "space_group": "P-1", "property": "electric field gradients and quadrupole couplings", "method": {"name": "r²SCAN+rVV10", "program": "dft", "known_error": "In our tests on 74 crystals, 83 quadrupole couplings of various elements lay typically 10% from the measured ones, and within 25% four times in five, though small ones can be far off."}, "notes": ["The gradients are for atoms at rest. Vzz is the tensor's principal value of largest size. A coupling is the size of eQVzz/h, for the isotope's tabulated quadrupole moment Q (Stone, IAEA, INDC(NDS)-0833, 2021). A site's number counts its element's sites in the structure's order.", "Our tests had no ²H, and no ¹⁴N in a molecule. Where water or a CH₃, NH₃ or NH₄ group turns, a measured coupling is an average, and can be far smaller.", "The remaining notes are on the crystal's structure and ground state.", "In a crystal of molecules, the gap in r²SCAN+rVV10 was typically 35 to 45% narrower than by G₀W₀ in our tests."], "values": {"sites": {"C1": {"Vzz_1e21_V_per_m2": 3.34, "asymmetry": 0.22}, "C2": {"Vzz_1e21_V_per_m2": -3.01, "asymmetry": 0.47}, "C3": {"Vzz_1e21_V_per_m2": 3.23, "asymmetry": 0.11}, "C4": {"Vzz_1e21_V_per_m2": 2.98, "asymmetry": 0.23}, "C5": {"Vzz_1e21_V_per_m2": 3.49, "asymmetry": 0.3}, "C6": {"Vzz_1e21_V_per_m2": -3.0, "asymmetry": 0.68}, "C7": {"Vzz_1e21_V_per_m2": 3.52, "asymmetry": 0.2}, "C8": {"Vzz_1e21_V_per_m2": 3.53, "asymmetry": 0.28}, "C9": {"Vzz_1e21_V_per_m2": 3.48, "asymmetry": 0.27}, "C10": {"Vzz_1e21_V_per_m2": -3.01, "asymmetry": 0.67}, "C11": {"Vzz_1e21_V_per_m2": -3.09, "asymmetry": 0.53}, "C12": {"Vzz_1e21_V_per_m2": 2.79, "asymmetry": 0.26}, "H1": {"Vzz_1e21_V_per_m2": 2.43, "asymmetry": 0.03, "isotope": "2H", "quadrupole_coupling_size_MHz": 0.168, "highest_NQR_line_MHz": 0.127}, "H2": {"Vzz_1e21_V_per_m2": 2.7, "asymmetry": 0.06, "isotope": "2H", "quadrupole_coupling_size_MHz": 0.187, "highest_NQR_line_MHz": 0.143}, "H3": {"Vzz_1e21_V_per_m2": 2.59, "asymmetry": 0.05, "isotope": "2H", "quadrupole_coupling_size_MHz": 0.179, "highest_NQR_line_MHz": 0.137}, "H4": {"Vzz_1e21_V_per_m2": 2.81, "asymmetry": 0.05, "isotope": "2H", "quadrupole_coupling_size_MHz": 0.194, "highest_NQR_line_MHz": 0.148}, "H5": {"Vzz_1e21_V_per_m2": 2.77, "asymmetry": 0.05, "isotope": "2H", "quadrupole_coupling_size_MHz": 0.191, "highest_NQR_line_MHz": 0.146}, "H6": {"Vzz_1e21_V_per_m2": 2.83, "asymmetry": 0.04, "isotope": "2H", "quadrupole_coupling_size_MHz": 0.196, "highest_NQR_line_MHz": 0.149}, "H7": {"Vzz_1e21_V_per_m2": 2.31, "asymmetry": 0.06, "isotope": "2H", "quadrupole_coupling_size_MHz": 0.16, "highest_NQR_line_MHz": 0.122}, "H8": {"Vzz_1e21_V_per_m2": 2.83, "asymmetry": 0.03, "isotope": "2H", "quadrupole_coupling_size_MHz": 0.196, "highest_NQR_line_MHz": 0.148}, "H9": {"Vzz_1e21_V_per_m2": 2.84, "asymmetry": 0.03, "isotope": "2H", "quadrupole_coupling_size_MHz": 0.196, "highest_NQR_line_MHz": 0.149}, "H10": {"Vzz_1e21_V_per_m2": 2.41, "asymmetry": 0.05, "isotope": "2H", "quadrupole_coupling_size_MHz": 0.166, "highest_NQR_line_MHz": 0.127}, "H11": {"Vzz_1e21_V_per_m2": 2.7, "asymmetry": 0.06, "isotope": "2H", "quadrupole_coupling_size_MHz": 0.187, "highest_NQR_line_MHz": 0.143}, "H12": {"Vzz_1e21_V_per_m2": 2.71, "asymmetry": 0.05, "isotope": "2H", "quadrupole_coupling_size_MHz": 0.187, "highest_NQR_line_MHz": 0.143}, "H13": {"Vzz_1e21_V_per_m2": 2.42, "asymmetry": 0.03, "isotope": "2H", "quadrupole_coupling_size_MHz": 0.167, "highest_NQR_line_MHz": 0.127}, "H14": {"Vzz_1e21_V_per_m2": 2.83, "asymmetry": 0.04, "isotope": "2H", "quadrupole_coupling_size_MHz": 0.196, "highest_NQR_line_MHz": 0.149}, "O1": {"Vzz_1e21_V_per_m2": -22.6, "asymmetry": 0.6, "isotope": "17O", "quadrupole_coupling_size_MHz": 14.0, "highest_NQR_line_MHz": 3.96}, "O2": {"Vzz_1e21_V_per_m2": -22.1, "asymmetry": 0.68, "isotope": "17O", "quadrupole_coupling_size_MHz": 13.7, "highest_NQR_line_MHz": 3.82}, "O3": {"Vzz_1e21_V_per_m2": -22.4, "asymmetry": 0.64, "isotope": "17O", "quadrupole_coupling_size_MHz": 13.9, "highest_NQR_line_MHz": 3.89}, "O4": {"Vzz_1e21_V_per_m2": -22.3, "asymmetry": 0.65, "isotope": "17O", "quadrupole_coupling_size_MHz": 13.8, "highest_NQR_line_MHz": 3.87}, "N1": {"Vzz_1e21_V_per_m2": 2.67, "asymmetry": 0.08, "isotope": "14N", "quadrupole_coupling_size_MHz": 1.32, "highest_NQR_line_MHz": 1.01}, "N2": {"Vzz_1e21_V_per_m2": -2.39, "asymmetry": 0.03, "isotope": "14N", "quadrupole_coupling_size_MHz": 1.18, "highest_NQR_line_MHz": 0.893}, "N3": {"Vzz_1e21_V_per_m2": -2.45, "asymmetry": 0.03, "isotope": "14N", "quadrupole_coupling_size_MHz": 1.21, "highest_NQR_line_MHz": 0.918}, "N4": {"Vzz_1e21_V_per_m2": 2.45, "asymmetry": 0.2, "isotope": "14N", "quadrupole_coupling_size_MHz": 1.21, "highest_NQR_line_MHz": 0.969}, "Cl1": {"Vzz_1e21_V_per_m2": -2.68, "asymmetry": 0.66, "Vzz_axis": "at 87° to the line to its nearest atom, an H", "isotope": "35Cl", "quadrupole_coupling_size_MHz": 5.3, "highest_NQR_line_MHz": 2.84}, "Cl2": {"Vzz_1e21_V_per_m2": -3.07, "asymmetry": 0.5, "Vzz_axis": "at 83° to the line to its nearest atom, an H", "isotope": "35Cl", "quadrupole_coupling_size_MHz": 6.07, "highest_NQR_line_MHz": 3.16}}}, "structure": {"cell": {"a": 6.613, "b": 7.784, "c": 14.592, "alpha": 87.15, "beta": 80.4, "gamma": 72.78}, "sites": [["C", "2i", 0.0799, 0.4368, 0.21], ["C", "2i", 0.0921, 0.609, 0.1868], ["C", "2i", 0.1005, 0.3729, 0.2997], ["C", "2i", 0.1208, 0.721, 0.251], ["C", "2i", 0.1276, 0.482, 0.3662], ["C", "2i", 0.1351, 0.6542, 0.3404], ["C", "2i", 0.3442, 0.7707, 0.6627], ["C", "2i", 0.3441, 0.9366, 0.6235], ["C", "2i", 0.3716, 0.7362, 0.7548], ["C", "2i", 0.3755, 0.0643, 0.678], ["C", "2i", 0.4017, 0.8682, 0.8071], ["C", "2i", 0.4063, 0.0343, 0.7702], ["H", "2i", 0.0844, 0.3272, 0.9206], ["H", "2i", 0.0537, 0.3532, 0.1585], ["H", "2i", 0.0802, 0.8039, 0.0839], ["H", "2i", 0.0944, 0.2378, 0.3181], ["H", "2i", 0.1285, 0.8558, 0.2331], ["H", "2i", 0.1431, 0.4354, 0.4364], ["H", "2i", 0.1771, 0.5905, 0.0427], ["H", "2i", 0.3204, 0.9661, 0.5522], ["H", "2i", 0.3246, 0.6671, 0.6214], ["H", "2i", 0.3202, 0.9103, 0.9518], ["H", "2i", 0.3725, 0.6064, 0.7857], ["H", "2i", 0.4333, 0.1371, 0.8102], ["H", "2i", 0.4182, 0.1528, 0.0868], ["H", "2i", 0.4421, 0.6962, 0.9197], ["O", "2i", 0.1483, 0.7187, 0.4913], ["O", "2i", 0.1714, 0.9221, 0.3867], ["O", "2i", 0.3536, 0.2643, 0.5552], ["O", "2i", 0.4004, 0.3521, 0.6864], ["N", "2i", 0.0651, 0.6748, 0.0933], ["N", "2i", 0.1532, 0.7733, 0.4111], ["N", "2i", 0.3764, 0.2392, 0.6369], ["N", "2i", 0.4376, 0.8274, 0.9026], ["Cl", "2i", 0.1531, 0.0584, 0.0738], ["Cl", "2i", 0.3523, 0.4166, 0.9343]], "relaxed_in": "r²SCAN+rVV10", "starting_structure": "a measured one from the Crystallography Open Database"}, "ground_state": {"method": "r²SCAN+rVV10", "program": "dft", "energy_above_hull_meV_per_atom": 369, "magnetic_order": "none"}, "notes_on_the_results": {"notes": ["By Löwdin's projections, Cl1's p orbital along the axis of Vzz holds 1.94 electrons, and the two across it 1.87 each on average; Cl2's p orbital along the axis of Vzz holds 1.94 electrons, and the two across it 1.87 each on average. These counts move charge from anions to cations, so they compare only between sites with like neighbours, and to about 0.03 electron. In our tests an imbalance of under 0.2 electron followed the gradient poorly.", "The remaining notes are on the crystal's structure and ground state.", "Its volume ends 8% smaller than in the measured structure from which it began. The calculation leaves out thermal and zero-point expansion.", "Another structure of this formula, a measured one (COD 2010778) in space group P-1 too, made of separate Cl and C₆H₇O₂N₂ groups whose atoms are bonded differently, lies 209 meV per atom below the crystal."]}, "run_times": {"this_property": ["r²SCAN+rVV10 single point with electric field gradients (72 atoms, 60 k-points): 78 s on 16 vCPUs (Intel Xeon).", "r²SCAN+rVV10 single point (72 atoms, 60 k-points): 83 s on 16 vCPUs (Intel Xeon).", "Together these used 43 vCPU-minutes."]}}